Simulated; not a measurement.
{"formula": "RbKIn2Br4", "space_group": "P2/m", "property": "effective masses", "method": {"name": "r²SCAN+rVV10 without spin–orbit coupling or phonons, as the bare bands' conductivity masses, averaged over each edge's carriers at 300 K", "program": "The DFT code and BoltzTraP2 26.3.1", "known_error": "We have no test on bands as narrow as its holes', whose masses depend strongly on the functional, and whose real carriers often hop as small polarons, while in our tests the electrons' masses of 12 semiconductors were 8% off HSE06's."}, "notes": ["A carrier's mass is the harmonic mean over directions.", "The distance to the next band is the least at one k-point, among the states within 0.1 eV of the edge.", "Spin–orbit coupling on its heavy atoms can change the masses markedly.", "Coordinates of k are in the reciprocal axes of the conventional cell.", "The remaining notes are on the crystal's structure and ground state.", "The gap of a halide in r²SCAN+rVV10 is typically 25 to 35% too narrow, by our tests."], "values": {"electron_mass_mₑ": 0.46, "electron_masses_by_direction_mₑ": {"along c": 0.39, "along b": 0.4, "normal to the bc plane": 0.67}, "electron_density_of_states_mass_mₑ": 0.46, "effective_density_of_conduction_states_at_300_K_per_cm3": 7.7e+18, "conduction_bottom_at": "zone-boundary point k = (0.5, 0, 0)", "distance_to_the_next_conduction_band_eV": 0.61, "hole_mass_mₑ": 4.3, "hole_masses_by_direction_mₑ": {"along a": 3.4, "along b": 4.1, "normal to the ab plane": 6.1}, "hole_density_of_states_mass_mₑ": 6.4, "effective_density_of_valence_states_at_300_K_per_cm3": 4.1e+20, "valence_top_at": "zone-boundary point k = (0, 0.5, 0.5)", "distance_to_the_next_valence_band_eV": 0.22}, "structure": {"cell": {"a": 8.153, "b": 4.69, "c": 8.132, "beta": 109.38}, "sites": [["Rb", "1a", 0, 0, 0], ["K", "1f", 0, 0.5, 0.5], ["In", "1e", 0.5, 0.5, 0], ["In", "1g", 0.5, 0, 0.5], ["Br", "2m", 0.2491, 0, 0.7439], ["Br", "2n", 0.2536, 0.5, 0.2572]], "relaxed_in": "r²SCAN+rVV10", "starting_structure": "a calculated one from the Alexandria database"}, "ground_state": {"method": "r²SCAN+rVV10", "program": "dft", "energy_above_hull_meV_per_atom": 59, "magnetic_order": "none"}, "run_times": {"this_property": ["r²SCAN+rVV10 single point with band energies, 5 runs (8 atoms, 32 k-points): from 9 s (bands at 63 k-points) to 18 s (bands at 320 k-points) on 16 vCPUs, summing to 67 s.", "BoltzTraP2, band interpolation and Boltzmann transport (8 atoms, 3 bands, 580 irreducible k-points): 6 s on 4 vCPUs (AMD EPYC).", "Together these used 18 vCPU-minutes."]}}